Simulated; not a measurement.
{"formula": "Y3Te2Se", "space_group": "I4/mmm", "property": "plasma frequency and Fermi velocity", "method": {"name": "r²SCAN+rVV10", "program": "The DFT code and BoltzTraP2 26.3.1", "known_error": "In our tests on 28 metals, its plasma frequencies missed the measured ones by 13% in the median and were mostly too high, most of all in the magnets Fe and FeSn, at 1.7 and 2.6 times the measured."}, "notes": ["BoltzTraP2 interpolated the bands from 918 irreducible k-points. The sums over the Fermi surface are at 300 K, without spin–orbit coupling. The plasma frequency is Drude's, unscreened. All electrons are taken to have one mean free path λ, which isn't calculated. Correlations that make electrons heavier are left out."], "structure": {"cell": {"a": 4.229, "c": 18.313}, "sites": [["Y", "2a", 0, 0, 0], ["Y", "4e", 0, 0, 0.3509], ["Te", "4e", 0, 0, 0.1728], ["Se", "2b", 0, 0, 0.5]], "relaxed_in": "r²SCAN+rVV10", "starting_structure": "a calculated one from the Alexandria database"}, "values": {"plasma_frequency_eV": 4.31, "rms_fermi_velocity_1e5_m_per_s": 6.12, "resistivity_times_mean_free_path_1e-16_ohm_m2": 18.0, "lowest_plasma_frequency_eV": 1.52, "highest_plasma_frequency_eV": 5.17, "resistivity_times_mean_free_path_along_best_axis_1e-16_ohm_m2": 13.0, "resistivity_times_mean_free_path_along_worst_axis_1e-16_ohm_m2": 73.5}, "ground_state": {"method": "r²SCAN+rVV10", "program": "dft", "energy_above_hull_meV_per_atom": 69, "magnetic_order": "none"}, "notes_on_the_results": {"notes": ["The plasma frequency is 5.17 eV in the ab plane and 1.52 along c, with a root mean square of 4.31. On their own k-mesh, these sums have 0.52 states per eV and atom at the Fermi level.", "The resistivity times λ is 13.0 × 10⁻¹⁶ Ω m² in the ab plane and 73.5 along c, with a harmonic mean of 18.0."]}, "run_times": {"this_property": ["r²SCAN+rVV10 single point with band energies (6 atoms, 243 k-points, bands at 60 k-points): 18 s on 4 vCPUs (Intel Xeon).", "r²SCAN+rVV10 single point with band energies, 6 runs (6 atoms, 243 k-points): from 9 s (bands at 320 k-points) to 19 s (bands at 918 k-points) on 16 vCPUs, summing to 76 s.", "BoltzTraP2, band interpolation and Boltzmann transport, 4 runs (6 atoms, 5 bands): from 5 s (60 irreducible k-points) to 11 s (918 irreducible k-points) on 4 vCPUs (AMD EPYC), summing to 26 s.", "Together these used 23 vCPU-minutes."]}}